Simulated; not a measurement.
{"formula": "Y4C2As", "space_group": "Cmcm", "property": "electric field gradients and quadrupole couplings", "method": {"name": "r²SCAN", "program": "dft", "known_error": "In our tests on 74 crystals, none a known magnet or with a U, 83 quadrupole couplings lay typically 10% from the measured ones, but small ones can be far off, and in four salts with nearly degenerate d orbitals Fe's Mössbauer splittings were mostly 1.6 to 3 times too large."}, "notes": ["The gradients are for atoms at rest. Vzz is the tensor's principal value of largest size. A coupling is the size of eQVzz/h, for the isotope's tabulated quadrupole moment Q (Stone, IAEA, INDC(NDS)-0833, 2021). A site's number counts its element's sites in the structure's order.", "The gradients are those of the magnetic state, whose order, uneven filling of the orbitals or slight distortion can give a site a gradient or an asymmetry that the structure's symmetry forbids. Where it makes a site's atoms differ, the largest is given. An NQR line leaves out the hyperfine field of that order, which would split it.", "The remaining notes are on the crystal's structure and ground state.", "r²SCAN can give a metal moments that are too large, or that the real one lacks, and can choose the wrong order."], "caution": "Some of these results are doubtful; see the notes after them.", "values": {"sites": {"Y1": {"Vzz_1e21_V_per_m2": 19.6, "asymmetry": 0.0}, "Y2": {"Vzz_1e21_V_per_m2": -11.9, "asymmetry": 0.3}, "Y3": {"Vzz_1e21_V_per_m2": -1.91, "asymmetry": 0.69}, "C": {"Vzz_1e21_V_per_m2": 0.36, "asymmetry": 0.87}, "As": {"Vzz_1e21_V_per_m2": -8.45, "asymmetry": 0.32, "Vzz_axis": "along a", "isotope": "75As", "quadrupole_coupling_size_MHz": 63.5, "highest_NQR_line_MHz": 32.3}}}, "structure": {"cell": {"a": 3.775, "b": 12.135, "c": 12.483}, "sites": [["Y", "4a", 0, 0, 0], ["Y", "4c", 0, 0.4344, 0.25], ["Y", "8f", 0, 0.2645, 0.6078], ["C", "8f", 0, 0.3645, 0.0596], ["As", "4c", 0, 0.111, 0.25]], "relaxed_in": "r²SCAN", "starting_structure": "a calculated one from the Alexandria database"}, "ground_state": {"method": "r²SCAN", "program": "dft", "energy_above_hull_meV_per_atom": 0, "magnetic_order": "ferromagnetic", "kind_of_order_is_decided_in_this_method": false}, "notes_on_the_results": {"notes": ["By Löwdin's projections, As's p orbital along the axis of Vzz holds 1.40 electrons, and the two across it 1.34 each on average. These counts move charge from anions to cations, so they compare only between sites with like neighbours, and to about 0.03 electron. In our tests an imbalance of under 0.2 electron followed the gradient poorly.", "At Y1, Y2, Y3 and C, a coarser mesh of k-points may change the gradient by up to a quarter, or by 0.04 × 10²¹ V/m² where it is small.", "Where the asymmetry is near 1, Vzz's sign and axis say little.", "The remaining notes are on the crystal's structure and ground state.", "The magnetic order is undecided, since a rougher run with opposed spins, which are slight within the atomic spheres, ended near or below parallel spins and wasn't followed up."]}, "run_times": {"this_property": ["r²SCAN single point with electric field gradients, 2 runs (14 atoms, spin-polarised): 31 s (324 k-points) and 56 s (648 k-points) on 16 vCPUs (AMD EPYC).", "r²SCAN single point (14 atoms, 324 k-points, spin-polarised): 49 s on 16 vCPUs (AMD EPYC).", "Together these used 36 vCPU-minutes."]}}